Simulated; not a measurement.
{"formula": "BiSeI", "space_group": "Pnma", "property": "the gap in a hybrid whose share of exact exchange follows the crystal's screening", "method": {"name": "a dielectric-dependent hybrid, starting from the crystal as relaxed in r²SCAN+rVV10", "program": "dft", "run_in": "DD-r²SCANH with spin–orbit coupling", "in_general": "DD-r²SCANH is r²SCAN with a share 1/ε∞ of exact exchange at every range. Elements beyond Ni bring spin–orbit coupling, except beside some lanthanides. Zero-point motion, narrowing wide gaps by up to 1 eV, is omitted. Allowing for both, over 39 solids (Riemelmoser et al., 2026, Nat. Commun. 17, 8323) its mean error was 0.1 eV for gaps under 4.5 eV and 0.4 above. HSE06 rivals it only below 2 eV. The DFT code gives the permittivity and the levels, and our own scripts find the band edges among them.", "caveats": ["This hybrid has no fitted number, but its authors chose r²SCAN as its base by agreement with measured band gaps, and this crystal may have been among those compared."]}, "caution": "Some of these results are doubtful; see the notes after them.", "structure": {"cell": {"a": 8.795, "b": 4.226, "c": 10.663}, "sites": [["Bi", "4c", 0.1256, 0.25, 0.1285], ["Se", "4c", 0.3313, 0.25, 0.4511], ["I", "4c", 0.0152, 0.25, 0.6735]], "relaxed_in": "r²SCAN+rVV10", "starting_structure": "a measured one from the Crystallography Open Database"}, "values": {"band_gap_by_DD-r²SCANH_in_eV": 1.54, "excess_of_the_least_direct_gap_over_the_band_gap_by_DD-r²SCANH_in_eV": 0.05, "electronic_permittivity_by_r²SCAN": 9.25}, "notes_on_the_results": {"notes": ["The DFT code calculated the crystal as relaxed in r²SCAN+rVV10, with no atom moved, in the dielectric-dependent hybrid DD-r²SCANH, which here is r²SCAN with 10.8% exact exchange at every range.", "That share is the inverse of the electronic permittivity, which by perturbation theory in r²SCAN is 9.25, the mean of the principal values 7.47, 8.94 and 11.33. One share is a rough description of screening that differs so much by direction.", "Band gap in DD-r²SCANH, with spin–orbit coupling: 1.54 eV, indirect, from a point near k = (0.01, 0, 0.42) to Γ. At their nearest, the two edges' k-points lie 0.25 Å⁻¹ apart. The least direct gap is 1.58 eV, at a point near k = (0.28, 0, 0.36). Without the coupling the band gap is 2.32 eV. The change that the coupling makes was found on a coarser k-mesh. Here k is in the reciprocal axes of the conventional cell."]}, "run_times": {"this_calculation": ["r²SCAN DFPT permittivity and Born charges with their ground state (12 atoms, 40 k-points, further k-points of its own for the field's response): 65 s on 16 vCPUs (AMD EPYC).", "r²SCAN-based global hybrid single point with band energies, 2 runs (12 atoms): 2.0 min (8 k-points, bands at 7 k-points) and 6.6 min (32 k-points, bands at 4 k-points) on 16 vCPUs.", "r²SCAN+SOC single point with band energies (12 atoms, 16 k-points, with a search for the band edges over many further k-points): 15 s on 16 vCPUs (Intel Xeon).", "r²SCAN-based global hybrid+SOC single point with band energies (12 atoms, 8 k-points, bands at 3 k-points): 5.5 min on 32 vCPUs (AMD EPYC).", "Together these used 5.6 vCPU-hours."]}}